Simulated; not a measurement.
{"formula": "In2Te3", "space_group": "P6_1", "property": "refractive index and optical absorption", "method": {"name": "r²SCAN+rVV10 by independent particles, moved to HSE06's gap, without excitons, local fields, phonons or spin–orbit coupling", "program": "dft", "known_error": "In our tests on 54 crystals with direct gaps over 1.2 eV, it missed the refractive index measured below the gap by 3% on average, while Abbe numbers were about a quarter too high, and absorption near the edge was often only half the measured."}, "notes": ["If p, d or f levels of Te form a band edge, spin–orbit coupling mixes them, which can brighten a weak or forbidden transition, though not one that parity forbids.", "The onsets share the error of HSE06's gap. In our tests on 150 semiconductors to which it gave 1 to 4 eV, HSE06 missed the measured gap by 0.3 eV on average, and was up to about 1 eV too narrow in ionic ones.", "The remaining notes are on the crystal's structure and ground state.", "Without spin–orbit coupling, a narrow gap in r²SCAN+rVV10 of a compound of Sb, Te, Hg or Tl can be too wide as well as too narrow.", "With spin–orbit coupling a gap in r²SCAN+rVV10 is usually too narrow, so it needn't be nearer the real one than the gap without."], "caution": "Some of these results are doubtful; see the notes after them.", "structure": {"cell": {"a": 7.694, "c": 21.04}, "sites": [["In", "6a", 0.0145, 0.315, 0], ["In", "6a", 0.0125, 0.6772, 0.1323], ["Te", "6a", 0.0241, 0.6582, 0.3463], ["Te", "6a", 0.0503, 0.7019, 0.9977], ["Te", "6a", 0.0773, 0.3528, 0.1453]], "relaxed_in": "r²SCAN+rVV10", "starting_structure": "a guess, made by putting other elements into another crystal's structure, and relaxing or resizing it with learned potentials"}, "values": {"refractive_index_at_long_wavelengths": 3.0, "electronic_permittivity": 9.0, "refractive_index_at_589_nm": 3.78, "refractive_index_at_589_nm_by_polarisation": {"across c": 3.92, "along c": 3.5}, "birefringence_at_long_wavelengths": 0.168, "birefringence_at_589_nm": 0.413, "abbe_number": null, "onset_of_direct_absorption_at_1_per_μm_eV": 1.85, "onset_above_band_gap_eV": 0.3, "onset_of_direct_absorption_at_10_per_μm_eV": 2.18, "direct_absorption_at_589_nm_per_μm": 7.3, "efficiency_of_an_ideal_solar_cell_0.5_μm_thick_by_direct_absorption_percent": 22.1}, "ground_state": {"method": "r²SCAN+rVV10", "program": "dft", "energy_above_hull_meV_per_atom": 25, "magnetic_order": "none"}, "notes_on_the_results": {"notes": ["Every transition is moved up by 0.37 eV, which makes the least direct gap 1.58 eV, as in HSE06. The band gap in HSE06 is 1.54 eV, and without phonons nothing is absorbed between the two.", "The transition across r²SCAN+rVV10's least direct gap, at Γ, is forbidden or nearly so: its Kane energy 2|p|²/m is under 0.01 eV. The first transition at that point whose mean Kane energy is 1 eV or more lies 0.09 eV higher.", "The polarisations' onsets lie close together: their spread, from where one reaches 1 per μm to where all do, is 0.07 eV.", "Up to 9 eV, the mean ε₂, smoothed by 0.1 eV, has a peak of 12 at 4.6 eV.", "Light of 589 nm lies above the direct gap, so the index there is the real part of a complex one, which we haven't tested and which can change fast with the wavelength. The mean index rises by 0.0954 from 656 to 486 nm, for an Abbe number of 29.2, which doesn't count, since the crystal absorbs at or near those wavelengths.", "Sunlight (AM1.5G) offers 27.5 mA/cm² above the band gap of 1.54 eV, of which a film 500 nm thick on a mirror, with no reflection at its front, absorbs 19.4. With only the radiative loss of a perfect absorber with that gap, a film's efficiency would be 22.1%.", "Spin–orbit coupling, which is left out, narrows the least direct gap by 0.23 eV, and may move the onsets by as much. The absorption at 589 nm could then be much stronger.", "The remaining notes are on the crystal's structure and ground state.", "The crystal lies 25 meV per atom above another structure of this formula, one from our own calculations in space group Cc.", "The ground state's band edges weren't searched for again with spin–orbit coupling, so its gap with that may be too wide."]}, "run_times": {"this_property": ["HSE06 single point with band energies (30 atoms, 9 k-points, bands at 4 k-points): 2.8 min on 32 vCPUs (Intel Xeon).", "r²SCAN+rVV10 single point with independent-particle optics (30 atoms, 32 k-points, 404 bands, k·p interpolation between the k-points): 3.6 min on 16 vCPUs (Intel Xeon).", "r²SCAN+rVV10 single point with independent-particle optics (30 atoms, 32 k-points, 1 k-point for the optics, 50 empty bands): 57 s on 16 vCPUs (Intel Xeon).", "Together these used 2.7 vCPU-hours."]}}